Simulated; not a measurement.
{"formula": "K3Pt2S4", "space_group": "Cmcm", "property": "Bader charges", "method": {"name": "r²SCAN+rVV10, with Bader's analysis of the density", "program": "our DFT code", "known_error": "In our tests on over 100 crystals, our DFT code's and VASP's mean charges of an element differed by 0.01 e in the median, and by about 0.3 e at most, in perchlorates, where our DFT code's match a calculation with all the electrons."}, "notes": ["A Bader charge is not an oxidation state: in a salt it's usually smaller, and in an alloy it also counts how the atoms share the space.", "Our own script averages the atoms' charges, and gives any maximum of the density on a bond between two like atoms of a non-metal or metalloid to those atoms.", "Electrons between the atoms, as in an electride, count as an atom's unless the density has a maximum there.", "The values leave out spin–orbit coupling."], "caution": "The crystal's structure or ground state is in some doubt; see the notes after the results.", "structure": {"cell": {"a": 7.125, "b": 9.925, "c": 13.368}, "sites": [["K", "4c", 0, 0.2451, 0.25], ["K", "8f", 0, 0.3377, 0.5625], ["Pt", "4a", 0, 0, 0], ["Pt", "4c", 0, 0.9156, 0.25], ["S", "16h", 0.216, 0.0697, 0.6201]], "relaxed_in": "r²SCAN+rVV10", "starting_structure": "a calculated one from the Open Quantum Materials Database"}, "values": {"mean_charges_e": {"K": 0.82, "Pt": 0.17, "S": -0.7}, "mean_basin_volumes_Å3": {"K": 21.7, "Pt": 25.3, "S": 29.6}}, "ground_state": {"method": "r²SCAN+rVV10", "program": "our DFT code", "energy_above_hull_meV_per_atom": 48, "magnetic_order": "ferromagnetic", "kind_of_order_is_decided_in_this_method": false}, "notes_on_the_results": {"notes": ["The remaining notes are on the crystal's structure and ground state.", "The magnetic order is undecided, since the lowest states are too close to rank with confidence. DFT often gives a metal weak moments that the real one lacks, so this one's may not be real."]}, "run_times": {"this_property": ["Our DFT code, r²SCAN+rVV10 single point with Bader charges (18 atoms, 192 k-points, spin-polarised): 68 s on 16 vCPUs (Intel Xeon)."]}}